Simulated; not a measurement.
{"formula": "MnPtO4", "space_group": "Cmmm", "property": "band gap", "method": {"name": "HSE06, without phonons or spin–orbit coupling", "program": "dft", "known_error": "In our tests on 44 magnetic insulators of 3d metals, HSE06 missed the measured gap, mostly an edge of absorption, by 0.7 eV on average, and was usually too wide."}, "notes": ["Those differ slightly, which adds to the error of any difference between the runs, and can by itself fail a check.", "The least direct gap is taken within one spin.", "HSE06's band edges were sought on its k-mesh, at points where the ground state's bands lie at or near their edges, and where its own levels pointed to a narrower gap. So a place that symmetry doesn't fix is usually taken from those bands, and is only rough.", "HSE06 can hold up moments and open a false gap in a compound that is really a metal, as many with one d electron or a mixed valence are.", "HSE06 with spin–orbit coupling isn't set up here for magnets.", "Spin–orbit coupling, which is left out, may change this gap.", "Coordinates of k are in the reciprocal axes of the conventional cell.", "The remaining notes are on the crystal's structure and ground state.", "r²SCAN+U can choose the wrong magnetic order, or give one to a crystal that really has none."], "caution": "The crystal's structure or ground state is in some doubt; see the notes after the results.", "values": {"band_gap_eV": 0.21, "gap_type": "between opposite spins", "valence_top_at": "zone-boundary point k = (0, 1, 0)", "conduction_bottom_at": "near k = (0.51, 0.09, 0.5)", "least_direct_gap_eV": 0.96, "least_direct_gap_at": "zone-boundary point k = (0.5, 0.5, 0.5)", "band_gap_with_spin_orbit_eV": null, "sizes_of_the_largest_moments_within_atomic_spheres_μB": {"Mn": 2.64}}, "structure": {"cell": {"a": 6.318, "b": 6.32, "c": 3.052}, "sites": [["Mn", "2a", 0, 0, 0], ["Pt", "2c", 0.5, 0, 0.5], ["O", "4h", 0.1867, 0, 0.5], ["O", "4i", 0, 0.2997, 0]], "relaxed_in": "r²SCAN+U (U = 1.7 eV on Mn)", "starting_structure": "a calculated one, made by putting other elements into a structure from the Materials Project or the Crystallography Open Database and relaxing it with the learned potential PET-OMat"}, "ground_state": {"method": "r²SCAN+U", "program": "dft", "energy_above_hull_meV_per_atom": 20, "band_gap_eV": 0.0, "band_gap_with_spin_orbit_eV": 0.0, "magnetic_order": "ferromagnetic", "kind_of_order_is_decided_in_this_method": false}, "notes_on_the_results": {"notes": ["The valence top is in the minority spin, and the conduction bottom in the other.", "The remaining notes are on the crystal's structure and ground state.", "The magnetic order is undecided, since the lowest states are too close to rank with confidence.", "The crystal comes out as a metal with its U, which suits insulators: a U favours moments, and an order of charges or orbitals that would open a gap can be missed."]}, "run_times": {"this_property": ["HSE06 single point with band energies, 2 runs (6 atoms, 216 k-points, spin-polarised): 15 s (bands at 5 k-points) and 22 s (bands at 6 k-points) on 16 vCPUs.", "PBEsol+U single point, 2 runs (6 atoms, 54 k-points, spin-polarised): 5 to 7 s each on 4 vCPUs (Intel Xeon).", "PBEsol+U search for the lowest filling of the orbitals (6 atoms, 54 k-points, spin-polarised, light settings): 11 s on 4 vCPUs (Intel Xeon).", "HSE06 single point with band energies (6 atoms, 216 k-points, bands at 6 k-points, spin-polarised): 60 s on 16 vCPUs (AMD EPYC).", "Together these used 27 vCPU-minutes."]}}